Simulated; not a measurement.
{"formula": "Cs2RbGe2Br7", "space_group": "C2/m", "property": "point defect", "of": {"defect": "interstitial Ge"}, "method": {"name": "DD-RSH-CAM supercell at one k-point, with the atoms held where r²SCAN+rVV10 left them after a search in PBEsol, and corrected for its size", "program": "VASP 6.6.1, with our DFT code for the band gap and the permittivities, and pydefect 0.10.1 for the correction"}, "notes": ["Charges from +4 to 0 were calculated, in a supercell of 48 atoms whose images lie 11.0 Å apart. There, at one mean-value k-point, away from Γ, VASP relaxed 18 defect structures with PBEsol, and then, with r²SCAN+rVV10, the best at each charge that the defect held. A relaxation stops, often at its first step in the second functional, once it is predicted to gain under 4 meV more in the first or 8 meV in the second, and that gain is counted. One that runs out of steps may have up to 50 meV left. The size correction (after Kumagai and Oba) uses a static permittivity of 19 to 29 by axis.", "VASP then ran DD-RSH-CAM on four of the defect's structures and on the perfect cell, with the atoms held. Those are the states that were stable in r²SCAN or might become so, and the hybrid hasn't tested any other charge. The valence-band top is the perfect cell's highest level, moved by r²SCAN's step from its k-point to the true top, and the gap of 2.3 eV is DD-RSH-CAM's by our DFT code. DD-RSH-CAM's share of exact exchange falls from 100% at short range to 21% at long range, which is the inverse of the crystal's electronic permittivity, and is half way between at 0.4 Å.", "Only its likeliest places were calculated, so a lower one may have been missed. Only the nearest neighbours are listed, so longer bonds may be left out.", "The remaining notes are on the crystal's structure and ground state.", "The gap of a halide in r²SCAN+rVV10 is typically 25 to 35% too narrow, by our tests."], "caution": "Some of these results are doubtful; see the notes after them.", "structure": {"cell": {"a": 7.816, "b": 7.761, "c": 14.751, "beta": 104.49}, "sites": [["Cs", "4i", 0.179, 0, 0.3608], ["Rb", "2a", 0, 0, 0], ["Ge", "4i", 0.388, 0, 0.8049], ["Br", "2b", 0, 0.5, 0], ["Br", "4i", 0.3012, 0, 0.611], ["Br", "8j", 0.1673, 0.2425, 0.8144]], "relaxed_in": "r²SCAN+rVV10", "starting_structure": "a calculated one from the Alexandria database"}, "values": {"host_band_gap_eV": 2.35}, "ground_state": {"method": "r²SCAN+rVV10", "program": "our DFT code", "energy_above_hull_meV_per_atom": 22, "magnetic_order": "none"}, "notes_on_the_results": {"notes": ["As the Fermi level rises through the gap, the defect's charge seems to go from +2 to 0. (+2/0) isn't settled: at a charge of +1, the study in r²SCAN, with self-interaction taken out, traps its electron, and the hybrid binds it less than that study does, and by under 0.6 eV if at all, on a structure from that study. Whatever that state's energy, the charges +2 and 0 cross 1.40 eV above the valence-band top and 0.95 eV below the conduction-band bottom. The charge of 0 may not be stable at all, since the state at a charge of +1 may lie lower. No negative state was found to be stable in the gap.", "Counting from the valence-band top, the study from r²SCAN+rVV10's energies, in HSE06's gap of 1.8 eV, has (+2/+1) at 0.65 eV; (+1/0) at 0.76 eV. That puts (+2/+1) 1.12 eV and (+1/0) 1.01 eV below HSE06's conduction-band bottom. That study's energy at a charge of +1 isn't plain r²SCAN's, whose self-interaction tends to spread a carrier. The trapped electron's energy is taken from its orbital, as calculated in the same structure without that carrier.", "At a charge of +2, it has 3 Br at 2.49 to 2.54 Å, and 2 Br atoms have moved 1.0 Å towards it. At a charge of 0, it has 3 Br at 2.60 to 2.89 Å and 1 Ge at 2.62 Å, and one Ge atom has moved 1.1 Å away from it.", "With self-interaction taken out, the study in r²SCAN traps an electron 1.12 eV from the conduction-band bottom, at a charge of +1. Methods can differ by half an eV or more on such a carrier, even on one structure.", "No run was made at a negative charge, since the search stops where PBEsol shows no level of the defect's own for more electrons, so such a state isn't ruled out.", "These further numbers aren't settled. A state at a charge of +1 isn't counted, since a carrier is bound less than in r²SCAN with its self-interaction taken out. If it is counted, then by DD-RSH-CAM's own states, at +2, +1 and 0, the metastable (+2/+1) lies 0.60 eV below the conduction-band bottom."], "on_the_method": {"known_error": "This sort of defect wasn't checked systematically, but donors' levels deeper than 0.1 eV were 0.4 eV from measured ones on average, and anion vacancies' 0.2 eV."}}, "run_times": {"this_property": ["Our DFT code, r²SCAN DFPT permittivity and Born charges with their ground state (12 atoms, 72 k-points, 432-point k-mesh for the density and further k-points of its own for the field's response): 8.3 min on 16 vCPUs (Intel Xeon).", "Our DFT code, RPA@r²SCAN dielectric matrix at one q-point with its ground state (12 atoms, 2 k-points, 1,807 empty bands, 150 eV screening cutoff): 1.9 min on 16 vCPUs (Intel Xeon).", "Our DFT code, DD-RSH-CAM single point (12 atoms, 48 k-points): 2.5 min on 32 vCPUs (Intel Xeon).", "Our DFT code, r²SCAN single point, 2 runs (12 atoms): 13 s (24 k-points) and 27 s (96 k-points) on 4 vCPUs (Intel Xeon).", "Our DFT code, r²SCAN single point with band energies (12 atoms, 24 k-points, bands at 78 k-points): 15 s on 16 vCPUs (Intel Xeon).", "Our DFT code, r²SCAN single point with band energies, 3 runs (12 atoms): from 19 s (48 k-points, bands at 4 k-points) to 24 s (24 k-points, bands at 30 k-points) on 4 vCPUs (Intel Xeon), summing to 66 s.", "Our DFT code, HSE06 single point (12 atoms, 48 k-points): 2.2 min on 32 vCPUs (Intel Xeon).", "Our DFT code, r²SCAN DFPT Γ-point phonons, permittivity and Born charges with their ground state (12 atoms, 72 k-points, 432-point k-mesh for the density and further k-points of its own for the field's response): 6.2 min on 16 vCPUs (Intel Xeon).", "Our DFT code, r²SCAN DFPT Γ-point phonons with their ground state (12 atoms, 243 k-points): 2.9 min on 16 vCPUs (Intel Xeon).", "pydefect, finite-size charge corrections, 26 runs: 2 to 7 s each on 4 vCPUs (AMD EPYC), summing to 75 s.", "Its runs, timed or not, include those on the perfect crystal, and the semilocal search for the defect's structures."]}}